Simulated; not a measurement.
{"series": "Core levels of the products of the adsorption of chlorinating gases on bare GaN(10-10)", "what_changes": "the gas", "about": "These values are gathered from the members' own records, and the series may have further members that aren't given here. A pair of members is compared in the methods that have both. The methods disagree on it if two put it in opposite orders, each by more than any stated margin, and it's otherwise too close to tell if one is within that margin. Signs are counted likewise. A percentage is null where the mean size is within the margin. Agreement between methods doesn't show that they're right.", "quantities": [{"quantity": "Cl 2p3/2 binding energy from the clean face's vacuum level, in eV", "methods_and_checks": ["Plane-wave PAW DFT in VASP 6.6.1, as the difference of total energies with and without a core hole, corrected on a surface for the hole's periodic images. Each functional takes the same structure, which r²SCAN+rVV10 in our DFT code relaxed, mostly from a learned potential's proposal. Each element's binding energies are tied to one measured line, so the functionals' agreement on their size shows little, and it's their changes between members that test them. The runs have a frozen core, and on our test molecules r²SCAN's 2p shifts of Al, Si, P and S were on average 6 to 7% larger than all-electron PySCF's, by up to 0.6 eV, and some metals' were off by as large a share or more. A small shift whose initial- and final-state parts nearly cancel can be off by a larger one. A member with unlike atoms of an element gives the sort that its note names. Unless the quantity names an element, that atom can be of another element from one member to the next, as the one that binds comes first. Outside metals each face has its own zero, its vacuum level, so a change of binding energy between faces includes that of their potentials, and spectra wouldn't show it as it stands. Members can differ in their site and coverage, and their own records have the known errors."], "members": [{"member": "HCl", "note": "2p3/2 of Cl, bonded to Ga of the surface; its sort is unchecked against measurements", "r²SCAN": 203.35, "HSE06": 203.31, "PBEsol": 203.41}, {"member": "Cl2", "note": "2p3/2 of Cl, bonded to N of the surface; its own record has a doubt; its sort is unchecked against measurements. Its energy was slow to settle, probably as electrons drifted into a level that the hole pulls down, so every functional's value may include some or all of that transfer.", "r²SCAN": 205.09, "HSE06": 205.19, "PBEsol": 205.11}, {"member": "BCl3", "note": "2p3/2 of Cl, bonded to Ga of the surface; its sort is unchecked against measurements", "r²SCAN": 202.88, "HSE06": 202.8, "PBEsol": 202.95}], "agreement": {"margin": 0.1, "all methods": {"on_each_member's_sign": {"agree": 3, "disagree": 0}, "on_each_pair's_order": {"agree": 3, "disagree": 0}}, "HSE06 against r²SCAN": {"on_each_member's_sign": {"agree": 3, "disagree": 0}, "on_each_pair's_order": {"agree": 3, "disagree": 0}, "mean_difference": -0.00667, "mean_absolute_difference_as_percent_of_the_mean_size": 0.0, "mean_absolute_difference_in_changes_between_members_as_percent_of_their_mean_size": 8.1}, "PBEsol against r²SCAN": {"on_each_member's_sign": {"agree": 3, "disagree": 0}, "on_each_pair's_order": {"agree": 3, "disagree": 0}, "mean_difference": 0.05, "mean_absolute_difference_as_percent_of_the_mean_size": 0.0, "mean_absolute_difference_in_changes_between_members_as_percent_of_their_mean_size": 2.3}}}, {"quantity": "shift of the named atom's line from the free molecule's, in eV", "methods_and_checks": ["Plane-wave PAW DFT in VASP 6.6.1, as the difference of total energies with and without a core hole, corrected on a surface for the hole's periodic images. Each functional takes the same structure, which r²SCAN+rVV10 in our DFT code relaxed, mostly from a learned potential's proposal. Each element's binding energies are tied to one measured line, so the functionals' agreement on their size shows little, and it's their changes between members that test them. The runs have a frozen core, and on our test molecules r²SCAN's 2p shifts of Al, Si, P and S were on average 6 to 7% larger than all-electron PySCF's, by up to 0.6 eV, and some metals' were off by as large a share or more. A small shift whose initial- and final-state parts nearly cancel can be off by a larger one. A member with unlike atoms of an element gives the sort that its note names. Unless the quantity names an element, that atom can be of another element from one member to the next, as the one that binds comes first. Outside metals each face has its own zero, its vacuum level, so a change of binding energy between faces includes that of their potentials, and spectra wouldn't show it as it stands. Members can differ in their site and coverage, and their own records have the known errors."], "members": [{"member": "HCl", "note": "2p3/2 of Cl, bonded to Ga of the surface; counted from free HCl's Cl bonded to H; its sort is unchecked against measurements", "r²SCAN": -4.04, "HSE06": -4.08, "PBEsol": -3.98}, {"member": "Cl2", "note": "2p3/2 of Cl, bonded to N of the surface; counted from free Cl2's Cl bonded to Cl; its own record has a doubt; its sort is unchecked against measurements. Its energy was slow to settle, probably as electrons drifted into a level that the hole pulls down, so every functional's value may include some or all of that transfer.", "r²SCAN": -2.83, "HSE06": -2.71, "PBEsol": -2.8}, {"member": "BCl3", "note": "1s of B in BCl2, bonded to 2 Cl, and to N of the surface; counted from free BCl3's B bonded to 3 Cl; its own record has a doubt; its sort is unchecked against measurements. Its energy was slow to settle, probably as electrons drifted into a level that the hole pulls down, so every functional's value may include some or all of that transfer.", "r²SCAN": -2.36, "HSE06": -2.3, "PBEsol": -2.36}], "agreement": {"margin": 0.1, "all methods": {"on_each_member's_sign": {"agree": 3, "disagree": 0}, "on_each_pair's_order": {"agree": 3, "disagree": 0}}, "HSE06 against r²SCAN": {"on_each_member's_sign": {"agree": 3, "disagree": 0}, "on_each_pair's_order": {"agree": 3, "disagree": 0}, "mean_difference": 0.0467, "mean_absolute_difference_as_percent_of_the_mean_size": 2.4, "mean_absolute_difference_in_changes_between_members_as_percent_of_their_mean_size": 9.5}, "PBEsol against r²SCAN": {"on_each_member's_sign": {"agree": 3, "disagree": 0}, "on_each_pair's_order": {"agree": 3, "disagree": 0}, "mean_difference": 0.03, "mean_absolute_difference_as_percent_of_the_mean_size": 1.0, "mean_absolute_difference_in_changes_between_members_as_percent_of_their_mean_size": 3.6}}}, {"quantity": "shift from the substrate's own line, of a surface atom that the species has changed, in eV", "methods_and_checks": ["Plane-wave PAW DFT in VASP 6.6.1, as the difference of total energies with and without a core hole, corrected on a surface for the hole's periodic images. Each functional takes the same structure, which r²SCAN+rVV10 in our DFT code relaxed, mostly from a learned potential's proposal. Each element's binding energies are tied to one measured line, so the functionals' agreement on their size shows little, and it's their changes between members that test them. The runs have a frozen core, and on our test molecules r²SCAN's 2p shifts of Al, Si, P and S were on average 6 to 7% larger than all-electron PySCF's, by up to 0.6 eV, and some metals' were off by as large a share or more. A small shift whose initial- and final-state parts nearly cancel can be off by a larger one. A member with unlike atoms of an element gives the sort that its note names. Unless the quantity names an element, that atom can be of another element from one member to the next, as the one that binds comes first. Outside metals each face has its own zero, its vacuum level, so a change of binding energy between faces includes that of their potentials, and spectra wouldn't show it as it stands. Members can differ in their site and coverage, and their own records have the known errors."], "members": [{"member": "HCl", "note": "2p3/2 of surface Ga bonded to 3 N, and to Cl of the species; its sort is unchecked against measurements", "r²SCAN": 0.58, "HSE06": 0.62, "PBEsol": 0.54}, {"member": "Cl2", "note": "2p3/2 of surface Ga bonded to 3 N, and to Cl of the species; its sort is unchecked against measurements", "r²SCAN": 0.74, "HSE06": 0.79, "PBEsol": 0.69}, {"member": "BCl3", "note": "2p3/2 of surface Ga bonded to 3 N, and to Cl of the species; its sort is unchecked against measurements", "r²SCAN": -0.01, "HSE06": 0.01, "PBEsol": -0.03}], "agreement": {"margin": 0.1, "all methods": {"on_each_member's_sign": {"agree": 2, "disagree": 0, "too_close_to_tell": 1}, "on_each_pair's_order": {"agree": 3, "disagree": 0}}, "HSE06 against r²SCAN": {"on_each_member's_sign": {"agree": 2, "disagree": 0, "too_close_to_tell": 1}, "on_each_pair's_order": {"agree": 3, "disagree": 0}, "mean_difference": 0.0367, "mean_absolute_difference_as_percent_of_the_mean_size": 8.3, "mean_absolute_difference_in_changes_between_members_as_percent_of_their_mean_size": 4.0}, "PBEsol against r²SCAN": {"on_each_member's_sign": {"agree": 2, "disagree": 0, "too_close_to_tell": 1}, "on_each_pair's_order": {"agree": 3, "disagree": 0}, "mean_difference": -0.0367, "mean_absolute_difference_as_percent_of_the_mean_size": 8.3, "mean_absolute_difference_in_changes_between_members_as_percent_of_their_mean_size": 4.0}}}]}